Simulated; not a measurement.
{"formula": "BaNbSbO6", "space_group": "P-31c", "property": "relaxed structure and formation energy", "method": {"name": "r²SCAN", "program": "dft", "known_error": "On oxides and halides in our tests, it missed measured formation enthalpies by 0.07 eV per atom and volumes by 1% on average. Its competing phases and elements may have used any of our builds. Put on one zero, their energies agreed within 0.13 meV per atom in nine of ten, but about one magnetic run in fifty ended in another state."}, "notes": ["A learned potential took the relaxation's first steps, and DFT finished it. No distortion of lower symmetry was looked for, except any that an order of spins or orbitals brings, so the crystal may be unstable against one.", "The values with spin–orbit coupling rest on a further run, with no atom moved. All the others leave it out.", "The hull is built from a list of measured and predicted phases of these elements, in the same method. Most of those were relaxed by a learned potential and then loosely by DFT, which in a few left the potential's cell as it was.", "In our tests the cohesive energies of 22 transition metals missed by 0.4 eV per atom on average, and a compound carries its elements' errors in proportion.", "The formation energy is relative to bcc Ba, bcc Nb, rhombohedral Sb and O₂ molecules.", "Our list of phases has no other structure of this formula, so none was compared.", "In a wide-gap oxide of Ti, V, Nb, Ta, Mo or W, the gap in r²SCAN is typically 0 to 15% below the measured edge of absorption, by our tests."], "values": {"formation_energy_eV_per_atom": -2.551, "energy_above_hull_meV_per_atom": 47, "cohesive_energy_eV_per_atom": 5.67, "band_gap_eV": 3.15, "gap_is_direct": true, "least_direct_gap_eV": 3.15, "density_g_per_cm3": 5.23, "volume_Å3_per_atom": 15.81, "magnetic_order": "none", "formation_energy_with_spin_orbit_eV_per_atom": -2.547, "band_gap_with_spin_orbit_eV": 3.14, "least_direct_gap_with_spin_orbit_eV": 3.14, "dimensions_of_bonding": 3, "is_polar": false, "nearest_neighbours_Å": {"Sb–O": 1.99, "Nb–O": 2.0, "Ba–O": 2.73}, "neighbours": {"Ba": "6 O at 2.73 Å [BaO₆ octahedron, angles 84 to 96°]", "Nb": "6 O at 2.00 Å [NbO₆ octahedron, angles 78 to 101°]", "Sb": "6 O at 1.99 Å [SbO₆ octahedron, angles 78 to 101°]", "O": "1 Sb at 1.99 Å, 1 Nb at 2.00 Å (Sb–O–Nb 102°) and 1 Ba at 2.73 Å"}, "shortest_distances_of_other_pairs_Å": {"Nb–Sb": 3.1}, "lowest_mixture_of_other_formulas": [{"formula": "BaNb2O6", "space_group": "P2_1/c", "share_of_atoms": 0.5, "formation_energy_eV_per_atom": -3.121, "structure_is_from": "the Materials Project"}, {"formula": "BaSb2O6", "space_group": "P-31m", "share_of_atoms": 0.5, "formation_energy_eV_per_atom": -2.075, "structure_is_from": "the Materials Project"}], "energy_above_that_mixture_meV_per_atom": 47}, "structure": {"cell": {"a": 5.368, "c": 11.401}, "sites": [["Ba", "2b", 0, 0, 0], ["Nb", "2c", "1/3", "2/3", 0.25], ["Sb", "2d", "2/3", "1/3", 0.25], ["O", "12i", 0.0012, 0.393, 0.6523]], "relaxed_in": "r²SCAN", "before_relaxation": {"source": "a calculated one from the Alexandria database", "space_group": "P-31c", "cell": {"a": 5.445, "c": 11.528}, "sites": [["Ba", "2b", 0, 0, 0], ["Nb", "2c", "1/3", "2/3", 0.25], ["Sb", "2d", "2/3", "1/3", 0.25], ["O", "12i", 0.0015, 0.3934, 0.6518]]}}, "notes_on_the_results": {"notes": ["Through its 6 O, Ba shares corners with 6 Nb and 6 Sb. Through its 6 O, Nb shares edges with 3 Sb, and corners with 6 Ba. Through its 6 O, Sb shares edges with 3 Nb, and corners with 6 Ba.", "No moments survive from a start with parallel spins.", "The band gap is direct, at Γ."]}, "run_times": {"relaxation_and_ground_state": ["The learned potential PET-MAD, first guess at the structure, which DFT may not use (18 atoms): 16 s on 4 vCPUs (Intel Xeon).", "r²SCAN single point, 3 runs (18 atoms): from 7 s (32 k-points) to 20 s (196 k-points) on 4 vCPUs (AMD EPYC), summing to 41 s.", "r²SCAN relaxation (18 atoms, 48 k-points, 4 steps): 14 s on 4 vCPUs (AMD EPYC).", "r²SCAN single point with band energies, 2 runs (18 atoms, 48 k-points): 11 s (bands at 35 k-points) and 11 s (bands at 3 k-points) on 4 vCPUs (AMD EPYC).", "r²SCAN+SOC single point with band energies (18 atoms, 32 k-points, bands at 7 k-points): 15 s on 16 vCPUs (AMD EPYC).", "Together these used 10 vCPU-minutes."]}}